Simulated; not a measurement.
{"formula": "Sr3GaN3", "space_group": "P6_3/m", "property": "band gap", "method": {"name": "HSE06, without phonons or spin–orbit coupling, but for the values that name the coupling", "program": "dft", "known_error": "In our tests on 150 semiconductors to which it gave 1 to 4 eV, HSE06 missed the measured gap by 0.3 eV on average, and was up to about 1 eV too narrow in ionic ones."}, "structure": {"cell": {"a": 7.569, "c": 5.408}, "sites": [["Sr", "6h", 0.358, 0.072, 0.25], ["Ga", "2c", "1/3", "2/3", 0.25], ["N", "6h", 0.0956, 0.693, 0.25]], "relaxed_in": "r²SCAN", "starting_structure": "a measured one from the Crystallography Open Database"}, "values": {"band_gap_eV": 1.42, "gap_type": "indirect", "valence_top_at": "K", "conduction_bottom_at": "Γ", "least_direct_gap_eV": 1.53, "least_direct_gap_at": "Γ", "band_gap_with_spin_orbit_eV": 1.42}, "ground_state": {"method": "r²SCAN", "program": "dft", "energy_above_hull_meV_per_atom": 0, "band_gap_eV": 0.89, "magnetic_order": "none"}, "notes_on_the_results": {"notes": ["Spin–orbit coupling doesn't change the gap in r²SCAN on this structure, and so is taken not to change HSE06's."]}, "run_times": {"this_property": ["HSE06 single point with band energies (14 atoms, 80 k-points, bands at 1 k-point): 47 s on 16 vCPUs (AMD EPYC).", "r²SCAN+SOC single point with band energies (14 atoms, 80 k-points, with a search for the band edges): 2.0 min on 16 vCPUs (AMD EPYC).", "Together these used 45 vCPU-minutes.", "Of these, the runs added for a study of the band edges with spin–orbit coupling used 32 vCPU-minutes."]}}